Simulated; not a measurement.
{"formula": "CaF2", "space_group": "Fm-3m", "property": "relaxed structure and ground state", "method": {"name": "revPBE+D3", "program": "dft", "in_general": "The crystal is relaxed with density functional theory in a plane-wave PAW code, using revPBE+D3, with spin. That is revPBE, a GGA functional, with the D3(BJ) correction for dispersion forces. DFT starts from a learned potential's guess (PET-MAD or PET-OMat) where that lies near the starting structure, and from the starting structure too where the guess goes far. A few collinear magnetic orders are tried wherever a moment survives, and the relaxation keeps the starting symmetry unless such an order lowers it. All this is at 0 K, for perfectly ordered crystals, without zero-point energy, spin–orbit coupling or a Hubbard U."}, "values": {"volume_Å3_per_atom": 13.9, "density_g_per_cm3": 3.11, "formation_energy_eV_per_atom": -3.925, "band_gap_eV": 7.45, "least_direct_gap_eV": 7.7, "magnetic_order": "none"}, "structure": {"cell": {"a": 5.505}, "sites": [["Ca", "4a", 0, 0, 0], ["F", "8c", 0.25, 0.25, 0.25]], "relaxed_in": "revPBE+D3", "starting_structure": "a measured one from the Crystallography Open Database", "before_relaxation": {"space_group": "Fm-3m", "cell": {"a": 5.463}, "sites": [["Ca", "4a", 0, 0, 0], ["F", "8c", 0.25, 0.25, 0.25]]}}, "measured": ["Measured at 298 K: a = 5.463 Å (Schreyer et al., Journal of Applied Crystallography, 2014; COD 2300449). The relaxed volume is 2.3% larger."], "notes_on_the_results": {"notes": ["Relaxed CaF₂: space group Fm-3m, 3 atoms in the primitive cell, 13.90 Å³ per atom, 3.11 g/cm³", "Neighbours: Ca has 8 F at 2.38 Å [CaF₈ cube]. F has 4 Ca at 2.38 Å. The shortest Ca–Ca distance is 3.89 Å.", "Formation energy: −3.925 eV per atom, from fcc Ca (space group Fm-3m) and F₂ molecules.", "Magnetism: no moments survive from a start with parallel spins.", "Band gap (revPBE+D3): 7.45 eV, indirect, from X to Γ. The least direct gap is 7.70 eV, at Γ."]}, "run_times": {"this_calculation": ["revPBE+D3 single point, 2 runs (3 atoms): 2 s (6×6×6 k-mesh, spin-polarised) and 2 s (1,024 k-points) on 4 vCPUs (Intel Xeon).", "revPBE+D3 relaxation (3 atoms, 6×6×6 k-mesh, 4 steps): 3 s on 4 vCPUs (Intel Xeon).", "revPBE+D3 single point with band energies, 2 runs (3 atoms, 6×6×6 k-mesh): 1 s (bands at 68 k-points) and 1 s (bands at 12 k-points) on 4 vCPUs (Intel Xeon).", "s-dftd3, D3 dispersion energies at several volumes (3 atoms): 1 s on 4 vCPUs (AMD EPYC).", "Together these used 40 vCPU-seconds."]}}